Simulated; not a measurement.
{"property": "core-level binding energies and their shifts (XPS)", "surface": "bare Rh(111)", "species": "ZnMe2 (dimethylzinc), after a reaction on the surface. It is split into CH3Zn (bonded to the surface's Rh) and CH3 (bonded to the surface's Rh). Within the adsorbate 1 Zn–C bond opened.", "structure_from": "r²SCAN+rVV10 in our DFT code relaxed it, after a search with a learned potential. That search was for the whole adsorbate and met this product on the way, so other products may lie lower, and the barrier to it wasn't calculated. In that functional it lies at -2.28 eV from the clean slab and the free adsorbate.", "series": ["Core levels of the products of the adsorption of ZnMe2 on the close-packed faces of bare metals, changing the metal"], "slab": "The slab was cut from the bulk crystal, with 4 atomic layers. The lowest 2 are held at the bulk's places. Here its cell has 64 Rh, Zn, 2 C and 6 H in all, on 0.99 nm², which makes 1.01 of the added species per nm².", "definition": "A binding energy is the energy that takes one electron out of that atom's core shell, with the other electrons relaxed and the nuclei held, as in the main line of an X-ray photoelectron spectrum (XPS). It counts from the Fermi level. For a shift from a gas, the clean face's work function is added. A shift is this line less the other, so that a positive one is a higher binding energy. Its initial-state part is the change in the depth of the shell's Kohn–Sham level without a hole, and its final-state part is the rest, which is negative where the hole is better screened. Satellites, multiplets and vibrations are left out.", "method": "Plane-wave PAW DFT in VASP 6.6.1, in r²SCAN, RPBE and PBEsol, all on that one structure, with a cutoff of 450 eV, real-space projectors, Gaussian smearing of 0.15 eV, a Γ-centred 3×3 mesh, and the Coulomb kernel cut off across the vacuum. The PAW files are Rh, Zn, C and H. Each energy is the difference of two self-consistent total energies, with and without the hole (ΔSCF). The hole is spherical and has no spin, and the rest of the core is frozen. The runs have no spin. The electron goes to the Fermi level. Our own classical correction, for a charge and its mirror image with the calculated dipole, takes out the repulsion of the hole's periodic images. Charges are Bader's, from critic2, and count the hole's own. They're only a rough guide to a shift, since a hole makes its atom's basin swell, and the border between two atoms of one element moves easily. So a species' gain of Bader electrons overstates what the hole draws from the slab, most of all where its atom is bonded to the surface. A bond here is a distance within about 0.4 Å of the sum of two covalent radii.", "scale": "The calculation gives only differences, so each functional is made to match one measured line of each element, which no shift depends on: Zn 2p3/2 at 1021.8 eV from the Fermi level in zinc (as given by the X-Ray Data Booklet); C 1s at 290.84 eV in CH4 gas (as given by Wang and Chong, 2025); Rh 3d5/2 at 307.2 eV from the Fermi level in rhodium (as given by the X-Ray Data Booklet).", "known_errors": "Our lab check was on faces of metals, clean and with atoms or small molecules. r²SCAN missed 19 measured shifts of the substrate's own top atoms by 0.07 eV on average, or 20% of their mean size (RPBE by 0.06 eV and PBEsol by 0.06 eV), and by 0.1 at most, and had the right sign in 15 of the 15 of 0.2 eV or more. It missed 34 binding energies by 0.20 eV on average, or 0.05% (RPBE by 0.26 eV and PBEsol by 0.27 eV), and by 0.7 at most. In a change of those from one species or surface to another it missed by 0.29 eV, or 23% of the changes' mean size. That met our own marks. It had no case like this one, with such a species on this sort of substrate, so these values' errors may be larger. The scale of Zn is set in a metallic crystal, and carries over to other materials less well. On such scales r²SCAN's binding energies of gases were off from measurements by -0.1 to +0.1 eV for Sn, -1.2 to -0.3 eV for Ti, -1.1 to -0.3 eV for Cr, +0.3 to +0.4 eV for Fe and +0.2 to +0.9 eV for Co (at most 0.3%), and no other element was tested. A distance between such a line and another element's has that error too, and shifts between like compounds should be surer. On the molecules by which we chose the PAW files, r²SCAN's shifts differed on average from those of all-electron PySCF, whose whole core relaxes, by 0.14 eV for Zn (6%; 3 molecules; 0.29 eV in the final-state part alone) and 0.05 eV for C (1%; 10 molecules; 0.03 eV in the final-state part alone). No all-electron calculation has tested the frozen core of Rh. In tests on Al, Cu or Ru, a line moved by 0.02 eV on average and 0.07 at most with the holes twice as far apart, at the same coverage (6 holes, in PBEsol); by 0.01 eV on average and 0.02 at most with a finer k-mesh (6 holes, in PBEsol); by 0.04 eV on average and 0.14 at most with a cutoff of 600 eV and exact projectors (6 holes, in r²SCAN). At the top of a tall species the holes' distance moved one by 0.11 eV. No thicker slab of a metal was tested. No shift of a surface species from a free molecule was checked against measurements, and such a one also has the error of the face's vacuum level. The lines are for this coverage, and include the field of the species in the other cells. In three PBEsol tests outside metals, a quarter of the coverage moved a line by 0.14 to 0.37 eV, or 14 to 27% of the species' change to the vacuum level. A line also depends on its structure: bonds 0.02 Å shorter moved one molecule's Hf 4f by 0.22 eV.", "substrate": {"about": "Its own lines are of a hole in a supercell of 64 atoms of the bulk crystal, at the slab's calculated lattice. The scales' crystals have lattices of their own, so even a pure metal's line can differ a little from the one that sets its scale.", "binding_energy_eV": {"Rh 3d5/2": {"r²SCAN": 307.22, "RPBE": 307.22, "PBEsol": 307.22}}, "clean_face's_work_function_eV": {"r²SCAN": 5.14, "RPBE": 4.97, "PBEsol": 5.29}, "work_function_with_the_species_in_r²SCAN_eV": 4.86}, "lines": [{"line": "Zn 2p3/2", "atom": "Zn1", "which_is": "Zn in CH3Zn, bonded to C, and to 3 Rh of the surface", "atoms_like_it_with_itself": 1, "bond_lengths_ang": {"C": [1.94], "surface Rh": [2.57, 2.59, 2.59]}, "height_over_the_clean_face's_outermost_heavy_atom_ang": 2.1, "binding_energy_eV": {"r²SCAN": 1020.75, "RPBE": 1020.79, "PBEsol": 1020.75}, "shifts": [{"from": "free ZnMe2's Zn bonded to 2 C", "eV": {"r²SCAN": -2.8, "RPBE": -2.81, "PBEsol": -2.62}, "initial-state_part_in_r²SCAN_eV": 0.45, "final-state_part_in_r²SCAN_eV": -3.25}], "in_r²SCAN": {"bader_charge_without_and_with_the_hole_e": [0.58, 0.92], "species'_gain_of_bader_electrons_with_the_hole": 0.71, "correction_for_the_hole's_images_already_included_eV": -0.01}}, {"line": "C 1s", "atom": "C2", "which_is": "C in CH3, bonded to 3 H, and to 3 Rh of the surface", "atoms_like_it_with_itself": 1, "bond_lengths_ang": {"H": [1.12, 1.12, 1.12], "surface Rh": [2.23, 2.25, 2.25]}, "height_over_the_clean_face's_outermost_heavy_atom_ang": 1.7, "binding_energy_eV": {"r²SCAN": 284.01, "RPBE": 284.1, "PBEsol": 284.14}, "shifts": [{"from": "free ZnMe2's C bonded to 3 H and Zn", "eV": {"r²SCAN": -0.41, "RPBE": -0.48, "PBEsol": -0.26}, "initial-state_part_in_r²SCAN_eV": 2.86, "final-state_part_in_r²SCAN_eV": -3.27}], "in_r²SCAN": {"bader_charge_without_and_with_the_hole_e": [-0.36, -1.16], "species'_gain_of_bader_electrons_with_the_hole": 0.74, "correction_for_the_hole's_images_already_included_eV": -0.01}}, {"line": "C 1s", "atom": "C3", "which_is": "C in CH3Zn, bonded to 3 H and Zn", "atoms_like_it_with_itself": 1, "bond_lengths_ang": {"H": [1.09, 1.09, 1.09], "Zn": [1.94]}, "height_over_the_clean_face's_outermost_heavy_atom_ang": 4.0, "doubt": "The hole draws much of an electron from the slab, although it lies over 4 Å above the surface. That state may be weak in a spectrum, whose main line would then lie higher.", "binding_energy_eV": {"r²SCAN": 282.8, "RPBE": 282.94, "PBEsol": 282.89}, "shifts": [{"from": "free ZnMe2's C bonded to 3 H and Zn", "eV": {"r²SCAN": -1.62, "RPBE": -1.64, "PBEsol": -1.51}, "initial-state_part_in_r²SCAN_eV": 0.62, "final-state_part_in_r²SCAN_eV": -2.24}], "in_r²SCAN": {"bader_charge_without_and_with_the_hole_e": [-0.4, -1.17], "species'_gain_of_bader_electrons_with_the_hole": 0.63, "correction_for_the_hole's_images_already_included_eV": -0.22}}, {"line": "Rh 3d5/2", "atom": "Rh4", "which_is": "surface Rh bonded to 9 Rh, and to C of the species", "atoms_like_it_with_itself": 3, "bond_lengths_ang": {"Rh": "2.65 to 2.72", "species C": [2.25]}, "height_over_the_clean_face's_outermost_heavy_atom_ang": 0.0, "binding_energy_eV": {"r²SCAN": 306.96, "RPBE": 306.94, "PBEsol": 306.95}, "shifts": [{"from": "the substrate's own line", "eV": {"r²SCAN": -0.26, "RPBE": -0.28, "PBEsol": -0.27}, "initial-state_part_in_r²SCAN_eV": -0.32, "final-state_part_in_r²SCAN_eV": 0.06}], "in_r²SCAN": {"bader_charge_without_and_with_the_hole_e": [0.05, -0.07], "correction_for_the_hole's_images_already_included_eV": 0.0}}, {"line": "Rh 3d5/2", "atom": "Rh5", "which_is": "surface Rh bonded to 9 Rh, and to Zn of the species", "atoms_like_it_with_itself": 3, "bond_lengths_ang": {"Rh": "2.65 to 2.72", "species Zn": [2.59]}, "height_over_the_clean_face's_outermost_heavy_atom_ang": 0.0, "binding_energy_eV": {"r²SCAN": 306.81, "RPBE": 306.8, "PBEsol": 306.8}, "shifts": [{"from": "the substrate's own line", "eV": {"r²SCAN": -0.41, "RPBE": -0.42, "PBEsol": -0.41}, "initial-state_part_in_r²SCAN_eV": -0.48, "final-state_part_in_r²SCAN_eV": 0.07}], "in_r²SCAN": {"bader_charge_without_and_with_the_hole_e": [-0.14, -0.23], "correction_for_the_hole's_images_already_included_eV": 0.0}}], "agreement_of_the_functionals": {"shifts_whose_sign_they_agree_on": 5, "shifts_whose_sign_they_disagree_on": 0, "their_mean_span": "0.11 eV, or 10% of the shifts' mean size"}, "clean_face's_top_atoms'_binding_energies_in_r²SCAN_eV": ["Rh bonded to 9 Rh, 0.0 Å deep: 306.79", "Rh bonded to 12 Rh, 2.2 Å deep: 307.41"], "structure": {"about": "In Å, with z along the outward normal. The atoms with lines are numbered, and the rest of the species and the slab's nearest atoms follow.", "cell_ang": [[10.714, 0.0, 0.0], [-5.357, 9.279, 0.0], [0.0, 0.0, 21.0]], "atoms": ["Zn1 0.00 0.00 0.00", "C2 -0.01 4.67 -0.41", "C3 0.01 0.07 1.94", "Rh4 1.36 5.44 -2.03", "Rh5 -1.36 0.79 -2.05", "H 0.00 3.65 0.03", "H -0.89 5.19 0.03", "H 0.89 5.19 0.01", "H 0.13 -0.94 2.34", "H 0.84 0.68 2.28", "H -0.93 0.49 2.30", "Rh -1.35 5.44 -2.02", "Rh 0.01 3.09 -2.02", "Rh 0.01 -1.55 -2.05", "Rh 1.36 0.79 -2.05", "Rh 0.01 1.57 -4.19", "Rh 2.68 6.19 -4.20", "Rh -1.33 -0.76 -4.22", "Rh -2.67 1.56 -4.23", "Rh -4.01 0.78 -2.07", "Rh -2.70 3.09 -2.07", "Rh 4.03 5.43 -2.07", "Rh 2.69 7.75 -2.06", "Rh 1.34 3.88 -4.22", "Rh 0.01 6.20 -4.22", "Rh 2.71 3.09 -2.07", "Rh 0.00 7.78 -2.07"]}, "run_times": ["the ground state of a slab in VASP, in PBEsol and then RPBE and then r²SCAN (73 atoms): 1,498 s on 16 vCPUs (Intel Xeon).", "a core hole of a slab in VASP, in PBEsol and then RPBE and then r²SCAN, 5 runs (73 atoms): 1,511 to 2,576 s each on 16 vCPUs (AMD EPYC)."]}